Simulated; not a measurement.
{"formula": "PaSiO4F", "space_group": "C2/m", "property": "electric field gradients and quadrupole couplings", "method": {"name": "r²SCAN", "program": "dft", "known_error": "In our tests on 74 crystals, 83 quadrupole couplings of various elements lay typically 10% from the measured ones, and within 25% four times in five, though small ones can be far off."}, "notes": ["The gradients are for atoms at rest. Vzz is the tensor's principal value of largest size. A coupling is the size of eQVzz/h, for the isotope's tabulated quadrupole moment Q (Stone, IAEA, INDC(NDS)-0833, 2021). A site's number counts its element's sites in the structure's order. The gradients are calculated with harder PAW data than usual, which can change the gradients at elements other than Pa by about a tenth.", "Spin–orbit coupling is left out, which can move the gradients at and beside Pa. In our tests it moved some heavy elements' by next to nothing, and Bi's in Bi₂Se₃ by over half.", "The remaining notes are on the crystal's structure and ground state.", "Few compounds of Pa have been made, so a missing competing phase is likelier than usual.", "Where empty 5f levels set the gap, that in r²SCAN can be far narrower than a hybrid functional's, and we haven't tested it against measurement.", "With spin–orbit coupling a gap in r²SCAN is usually too narrow, so it needn't be nearer the real one than the gap without."], "caution": "Some of these results are doubtful; see the notes after them.", "structure": {"cell": {"a": 9.126, "b": 6.883, "c": 6.605, "beta": 107.45}, "sites": [["Pa", "4i", 0.2261, 0, 0.1407], ["Si", "4i", 0.3491, 0, 0.7194], ["O", "4i", 0.2571, 0, 0.4704], ["O", "4i", 0.4674, 0, 0.2406], ["O", "8j", 0.2, 0.3174, 0.1545], ["F", "4i", 0.0208, 0, 0.8281]], "relaxed_in": "r²SCAN", "starting_structure": "a calculated one from the Alexandria database"}, "values": {"sites": {"Pa": {"Vzz_1e21_V_per_m2": 16.0, "asymmetry": 0.45, "Vzz_axis": "at 65° to its shortest bond (to O)"}, "Si": {"Vzz_1e21_V_per_m2": 1.94, "asymmetry": 0.5}, "O1": {"Vzz_1e21_V_per_m2": 5.11, "asymmetry": 0.41, "isotope": "17O", "quadrupole_coupling_size_MHz": 3.16, "highest_NQR_line_MHz": 0.92}, "O2": {"Vzz_1e21_V_per_m2": 5.24, "asymmetry": 0.25, "isotope": "17O", "quadrupole_coupling_size_MHz": 3.25, "highest_NQR_line_MHz": 0.962}, "O3": {"Vzz_1e21_V_per_m2": 4.47, "asymmetry": 0.85, "isotope": "17O", "quadrupole_coupling_size_MHz": 2.77, "highest_NQR_line_MHz": 0.75}, "F": {"Vzz_1e21_V_per_m2": 4.47, "asymmetry": 0.17}}}, "ground_state": {"method": "r²SCAN", "program": "dft", "energy_above_hull_meV_per_atom": 19, "magnetic_order": "none"}, "notes_on_the_results": {"notes": ["Where the asymmetry is near 1, Vzz's sign and axis say little."]}, "run_times": {"this_property": ["r²SCAN single point with electric field gradients (14 atoms, 192 k-points, 800 eV cutoff): 91 s on 4 vCPUs (Intel Xeon)."]}}